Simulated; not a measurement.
{"formula": "BPO4", "space_group": "I-4", "property": "point defect", "of": {"defect": "Be on B's site"}, "method": {"name": "DD-RSH-CAM supercell at one k-point, with the atoms held where r²SCAN left them after a search in PBEsol, and corrected for its size", "program": "VASP 6.6.1, with our DFT code for the band gap and the permittivities, and pydefect 0.10.1 for the correction", "known_error": "Four deep acceptors' levels were 0.4 to 1.2 eV deeper than measured."}, "notes": ["Charges from +3 to −1 were calculated, in a supercell of 78 atoms whose images lie 9.7 Å apart. There, at one mean-value k-point, away from Γ, VASP relaxed 15 defect structures with PBEsol, and then, with r²SCAN, the best at each charge that the defect held. A relaxation stops, often at its first step in the second functional, once it is predicted to gain under 4 meV more in the first or 8 meV in the second, and that gain is counted. One that runs out of steps may have up to 50 meV left. The size correction (after Kumagai and Oba) uses a static permittivity of 4.6 to 5.1 by axis.", "Only the nearest neighbours are listed, so longer bonds may be left out.", "In our tests on nine oxides of Zn, Cd or main-group metals, DD-RSH-CAM's gap was always wider than the measured one, by 0.7 eV on average. So this gap may be too wide, and levels may lie nearer one edge or both than is given.", "The remaining notes are on the crystal's structure and ground state.", "The gap in r²SCAN is typically 20 to 30% too narrow, by our tests."], "caution": "Some of these results are doubtful; see the notes after them.", "structure": {"cell": {"a": 4.351, "c": 6.66}, "sites": [["B", "2a", 0, 0, 0], ["P", "2c", 0, 0.5, 0.25], ["O", "8g", 0.1387, 0.2414, 0.1231]], "relaxed_in": "r²SCAN", "starting_structure": "a measured one from the Crystallography Open Database"}, "values": {"host_band_gap_eV": 12.42, "stable_charges": [0, -1], "further_charges_may_be_stable": true, "transition_levels": [{"charges": "0/-1", "above_valence_band_eV": 3.39, "below_conduction_band_eV": 9.04}]}, "ground_state": {"method": "r²SCAN", "program": "our DFT code", "energy_above_hull_meV_per_atom": 0, "magnetic_order": "none"}, "notes_on_the_results": {"notes": ["VASP then ran DD-RSH-CAM on three of the defect's structures and on the perfect cell, with the atoms held. Those are the states that were stable in r²SCAN or might become so, and the hybrid hasn't tested any other charge. The valence-band top is the perfect cell's highest level, moved by r²SCAN's step from its k-point to the true top, and the gap of 12.4 eV is DD-RSH-CAM's by our DFT code. DD-RSH-CAM's share of exact exchange falls from 100% at short range to 40% at long range, which is the inverse of the crystal's electronic permittivity, and is half way between at 0.3 Å.", "As the Fermi level rises through the gap, the defect's charge goes from 0 to −1. (0/−1) lies 3.39 eV above the valence-band top and 9.04 eV below the conduction-band bottom. No positive state was found to be stable in the gap (but no starting structure put a second hole into the first one's distortion).", "Counting from the valence-band top, the study from r²SCAN's energies, in HSE06's gap of 9.5 eV, has (0/−1) at 2.50 eV. That puts (0/−1) 7.01 eV below HSE06's conduction-band bottom. That study's energy at a charge of 0 isn't plain r²SCAN's, whose self-interaction tends to spread a carrier. The trapped hole's energy is taken from its orbital, as calculated in the same structure without that carrier.", "At a charge of −1, it has 4 O at 1.60 Å, where B had 4 O at 1.46 Å. At a charge of 0, with one unpaired electron and 83% of the atoms' spin on one O, it has 4 O at 1.55 to 1.77 Å, where B had 4 O at 1.46 Å.", "At a charge of 0, DD-RSH-CAM leaves a force of 1.4 eV/Å, net of any in the perfect cell, on an atom, so that state might gain up to some tenths of an eV by relaxing. With self-interaction taken out, the study in r²SCAN traps a hole 2.50 eV from the valence-band top, at a charge of 0. Methods can differ by half an eV or more on such a carrier, even on one structure."]}, "run_times": {"this_property": ["Our DFT code, r²SCAN DFPT permittivity and Born charges with their ground state (6 atoms, 144 k-points, further k-points of its own for the field's response): 6 s on 4 vCPUs (AMD EPYC).", "Our DFT code, RPA@r²SCAN dielectric matrix at one q-point with its ground state (6 atoms, 2×2×2 k-mesh, 566 empty bands, 150 eV screening cutoff): 4 s on 4 vCPUs (AMD EPYC).", "Our DFT code, DD-RSH-CAM single point (6 atoms, 75 k-points): 8 s on 16 vCPUs (AMD EPYC).", "Our DFT code, DD-RSH-CAM's screened stand-in single point with band energies (6 atoms, 75 k-points, bands at 4 k-points): 14 s on 16 vCPUs (AMD EPYC).", "Our DFT code, r²SCAN single point (6 atoms, 144 k-points): 3 s on 4 vCPUs (AMD EPYC).", "Our DFT code, HSE06 single point with band energies (6 atoms, 75 k-points, bands at 4 k-points): 16 s on 16 vCPUs (AMD EPYC).", "Our DFT code, r²SCAN single point with band energies (6 atoms, 7×7×7 k-mesh, bands at 4 k-points): 8 s on 4 vCPUs (AMD EPYC).", "Our DFT code, r²SCAN DFPT Γ-point phonons, permittivity and Born charges with their ground state (6 atoms, 144 k-points, further k-points of its own for the field's response): 12 s on 4 vCPUs (AMD EPYC).", "pydefect, finite-size charge corrections, 24 runs: 2 to 3 s each on 4 vCPUs (AMD EPYC), summing to 49 s.", "Its runs, timed or not, include those on the perfect crystal, and the semilocal search for the defect's structures."]}}